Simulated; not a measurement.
{"formula": "Ba3CaFe2O9", "space_group": "P6_3/mmc", "property": "lattice thermal conductivity", "of": {"temperature_K": 300}, "method": {"name": "the phonons' Boltzmann equation with three-phonon, four-phonon and isotope scattering but none by spins, and wave-like tunnelling between branches, on forces from r²SCAN+U", "program": "The DFT code, phono3py 4.13 and FourPhonon 1.3, with our own scripts for the force constants", "known_error": "In our test of r²SCAN near 300 K on 44 crystals that are bonded in three dimensions, it lay typically 13% above single crystals' measured values and 50% above polycrystals', and one in ten was off by a factor of 2. None of those was a metal or a magnet, or held hydrogen."}, "notes": ["The crystal is taken as perfectly ordered, and any mixing of its elements on one kind of site, as in a solid solution, would usually lower the conductivity, and greatly if their masses differ widely.", "The conductivity is a mean over directions, for the perfect lattice as it is at 0 K, whether or not that survives to this temperature.", "The force constants were fitted to the forces in 44 randomly displaced supercells, with Born charges found by perturbation theory with PBEsol+U, on the crystal as relaxed in that, with a U of 3.5 eV on Fe.", "The forces are those of the antiferromagnetic state that was calculated, at 0 K. Heat that the spins carry is left out, and so is their scattering of phonons. That scattering would lower the lattice's part, above all where the spins are disordered. In our test at 300 K, MnF₂, MnO and MnTe, and NiO and Fe₂O₃ with a U, came out at 0.7 to 1.4 times their measured conductivities, but Cr₂O₃ at 3.4 times.", "The strongest bonds set the cubic forces' share, which says little of a loosely held atom.", "The carriers' medians are weighted by the heat that each mode carries, and that of the free path needn't be the product of the other two. These medians follow whichever modes still carry the heat, so more scattering can raise them.", "Branches are counted from the lowest at each wavevector.", "The phonons' mesh has 147 wavevectors, and a listed mode's share of the heat is that of all its equivalent wavevectors together. The modes nearest Γ also stand for the longer waves that the mesh misses, so their shares, and those of the lowest frequencies, depend on the mesh.", "Tunnelling between branches is in the conductivity, and is left out of the shares of the heat and of the medians.", "An element's sites are numbered in the order in which the structure lists them.", "The heat capacity and the diffusivity too are the vibrations' alone.", "Wavevectors q are in the reciprocal axes of the conventional cell.", "The remaining notes are on the crystal's structure and ground state.", "In our tests on oxides, the gap in r²SCAN with a U missed measured ones by 0.5 eV on average, and was about as often too wide as too narrow.", "r²SCAN+U can choose the wrong magnetic order, or give one to a crystal that really has none."], "values": {"conductivity_W_per_m_K": 2.6, "conductivity_by_axis_W_per_m_K": {"a": 2.5, "b": 2.5, "c": 2.8}, "isotopically_pure_conductivity_W_per_m_K": 2.7, "conductivity_in_100_nm_grains_W_per_m_K": 2.1, "conductivity_by_axis_within_one_100_nm_grain_W_per_m_K": {"a": 2.0, "b": 2.0, "c": 2.4}, "frequency_below_which_heat_is_carried_in_100_nm_grains_cm-1": {"50%": 73, "90%": 307}, "percent_of_heat_by_the_lowest_three_branches_in_100_nm_grains": 38, "lattice_thermal_diffusivity_mm2_per_s": 1.1, "isochoric_heat_capacity_MJ_per_m3_K": 2.42, "heat_carriers": {"median_free_path_nm": 15, "median_speed_km_per_s": 2.5, "median_lifetime_ps": 6.0, "percent_of_heat_capacity_that_carries_half_the_heat": 0.94}, "frequency_below_which_heat_is_carried_cm-1": {"50%": 60, "90%": 280}, "percent_of_heat_by_frequency_cm-1": {"0 to 50": 30, "50 to 100": 38, "100 to 150": 10, "150 to 200": 5, "200 to 250": 3, "250 to 300": 6, "300 to 350": 4, "350 to 400": 1, "over 400": 4}, "percent_of_heat_by_branch": {"1": 12, "2": 17, "3": 20, "4": 3, "5": 9, "6": 1, "7 to 90": 38}, "modes_that_carry_the_most_heat": [{"branch": 3, "at": "q = (1/7, 0, 0)", "equivalent_wavevectors": 6, "frequency_cm-1": 54, "speed_km_per_s": 5.2, "lifetime_ps": 13, "percent_of_heat": 12.2}, {"branch": 5, "at": "q = (1/7, 0, 1/3)", "equivalent_wavevectors": 12, "frequency_cm-1": 65, "speed_km_per_s": 4.3, "lifetime_ps": 6.2, "percent_of_heat": 6.5}, {"branch": 2, "at": "q = (1/7, 0, 1/3)", "equivalent_wavevectors": 12, "frequency_cm-1": 38, "speed_km_per_s": 2.9, "lifetime_ps": 11, "percent_of_heat": 5.5}, {"branch": 2, "at": "q = (1/7, 0, 0)", "equivalent_wavevectors": 6, "frequency_cm-1": 30, "speed_km_per_s": 3.0, "lifetime_ps": 17, "percent_of_heat": 5.4}, {"branch": 3, "at": "q = (0, 0, 1/3)", "equivalent_wavevectors": 2, "frequency_cm-1": 44, "speed_km_per_s": 5.0, "lifetime_ps": 19, "percent_of_heat": 5.0}, {"branch": 1, "at": "q = (1/7, 0, 0)", "equivalent_wavevectors": 6, "frequency_cm-1": 27, "speed_km_per_s": 2.7, "lifetime_ps": 17, "percent_of_heat": 4.3}, {"branch": 1, "at": "q = (1/7, 0, 1/3)", "equivalent_wavevectors": 12, "frequency_cm-1": 38, "speed_km_per_s": 2.6, "lifetime_ps": 6.6, "percent_of_heat": 2.7}, {"branch": 1, "at": "q = (0, 0, 1/3)", "equivalent_wavevectors": 2, "frequency_cm-1": 24, "speed_km_per_s": 3.0, "lifetime_ps": 18, "percent_of_heat": 1.7}], "heat_capacity_weighted_anharmonic_linewidth_percent_of_frequency": 2.0, "cubic_forces_at_classical_thermal_displacements_percent_of_harmonic": 15, "four_phonon_percent_of_heat_carrying_phonons_scattering": 10, "tunnelling_percent_of_conductivity": 14}, "structure": {"cell": {"a": 5.798, "c": 14.208}, "sites": [["Ba", "2b", 0, 0, 0.25], ["Ba", "4f", "1/3", "2/3", 0.092], ["Ca", "2a", 0, 0, 0], ["Fe", "4f", "1/3", "2/3", 0.6584], ["O", "6h", 0.5237, 0.0474, 0.25], ["O", "12k", 0.1821, 0.3642, 0.5918]], "relaxed_in": "r²SCAN+U (U = 2.5 eV on Fe)", "starting_structure": "a guess, made by putting other elements into another crystal's structure, and relaxing or resizing it with learned potentials"}, "ground_state": {"method": "r²SCAN+U", "program": "dft", "energy_above_hull_meV_per_atom": 0, "magnetic_order": "antiferromagnetic"}, "notes_on_the_results": {"notes": ["The conductivity would be 12% higher without four-phonon scattering, and 1% lower in the relaxation-time approximation.", "Our own correction for the longest sound waves, which phono3py's mesh samples poorly, gives 16% of the conductivity.", "The grains' walls are taken to scatter every phonon. The conductivity in grains includes 0.36 W/(m K) of tunnelling, which was calculated again with the walls' scattering added to the modes' widths. The values by axis within one grain include tunnelling.", "Tunnelling isn't calculated again for the mean values without four-phonon scattering and with one isotope of each element, but is held at 0.36 W/(m K).", "By the fitted force constants, the lowest optical mode at Γ is 60 cm⁻¹, moving the atoms mostly perpendicular to c, with 63% of its kinetic energy on Ba (63% on Ba2) and 22% on O (20% on O2); and the lowest mode of the waves that double the cell, at A, is 35 cm⁻¹, moving the atoms mostly perpendicular to c, with 61% of its kinetic energy on Ba (43% on Ba2 and 18% on Ba1), 20% on O (15% on O2) and 13% on Fe. Under 40 cm⁻¹ the fit can be off by tens of cm⁻¹, and can hide a weak instability. A mode can be low because its atoms are heavy, so these shares needn't show which atom is held most loosely.", "A separate calculation of its harmonic spectrum, by frozen waves, found no imaginary mode at its own wavevectors."]}, "run_times": {"this_property": ["Drawing of randomly displaced supercells: 2 s on 4 vCPUs (AMD EPYC).", "r²SCAN+U single point, 48 runs (spin-polarised): from 39 s (120 atoms, 3 k-points) to 2.6 min (150 atoms, 2×2×2 k-mesh) on 16 vCPUs (AMD EPYC), summing to 64 min.", "PBEsol+U single point (30 atoms, 32 k-points, spin-polarised): 28 s on 4 vCPUs (AMD EPYC).", "PBEsol+U single point (30 atoms, 147 k-points, spin-polarised): 20 s on 16 vCPUs (AMD EPYC).", "PBEsol+U relaxation (30 atoms, 32 k-points, spin-polarised, 7 steps): 21 s on 16 vCPUs (AMD EPYC).", "PBEsol+U single point with band energies, 3 runs (30 atoms, 147 k-points, spin-polarised): from 24 s (bands at 10 k-points) to 50 s (bands at 41 k-points) on 16 vCPUs (AMD EPYC), summing to 1.7 min.", "PBEsol+U DFPT permittivity and Born charges with their ground state (30 atoms, 50 k-points, further k-points of its own for the field's response, spin-polarised): 98 s on 16 vCPUs (AMD EPYC).", "phono3py and FourPhonon, phonon Boltzmann transport with three-phonon scattering and randomly sampled four-phonon processes, after a fit of force constants to given forces (30 atoms, 147 three-phonon q-points): 3.3 min on 16 vCPUs (AMD EPYC).", "Together these used 19 vCPU-hours."]}}